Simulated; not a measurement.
{"formula": "Mg5Cu", "space_group": "P4/mmm", "property": "Bader charges", "method": {"name": "r²SCAN, with Bader's analysis of the density", "program": "our DFT code", "known_error": "In our tests on over 100 crystals, our DFT code's and VASP's mean charges of an element differed by 0.01 e in the median, and by about 0.3 e at most, in perchlorates, where our DFT code's match a calculation with all the electrons."}, "notes": ["Sites are numbered by element in the order of the structure's list, and are given only where an element's atoms differ by 0.05 e or more.", "A Bader charge is not an oxidation state: in a salt it's usually smaller, and in an alloy it also counts how the atoms share the space.", "Our own script averages the atoms' charges, and gives any maximum of the density on a bond between two like atoms of a non-metal or metalloid to those atoms.", "Electrons between the atoms, as in an electride, count as an atom's unless the density has a maximum there."], "caution": "The crystal's structure or ground state is in some doubt; see the notes after the results.", "values": {"mean_charges_e": {"Mg": 0.46, "Cu": -2.29}, "charges_of_unlike_sites_e": {"Mg1": 0.0, "Mg2": 1.33, "Mg3": -0.18}, "mean_basin_volumes_Å3": {"Mg": 17.7, "Cu": 32.2}}, "structure": {"cell": {"a": 3.189, "c": 11.851}, "sites": [["Mg", "1a", 0, 0, 0], ["Mg", "2g", 0, 0, 0.3731], ["Mg", "2h", 0.5, 0.5, 0.1861], ["Cu", "1d", 0.5, 0.5, 0.5]], "relaxed_in": "r²SCAN", "starting_structure": "a calculated one from the Alexandria database"}, "ground_state": {"method": "r²SCAN", "program": "our DFT code", "energy_above_hull_meV_per_atom": 39, "magnetic_order": "none"}, "notes_on_the_results": {"notes": ["The remaining notes are on the crystal's structure and ground state.", "Learned potentials relaxed some other structures of this formula and put them higher, and DFT didn't calculate them, so one may still be lower."]}, "run_times": {"this_property": ["Our DFT code, r²SCAN single point with Bader charges (6 atoms, 726 k-points): 11 s on 4 vCPUs (AMD EPYC)."]}}